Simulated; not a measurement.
{"formula": "Sr2CoB10", "space_group": "Pbam", "property": "magnetic moments under pressure", "method": {"name": "r²SCAN, from cells of slightly less and more volume with the shape and atoms relaxed, at 0 K", "program": "dft", "known_error": "In our tests of r²SCAN on three strongly magnetic metals, the net moment's fall with pressure was within 12% of the measured one in two of them, but three times too small in YFe₂, and in 29 crystals whose d ln m/d ln V was 1 or more, another meta-GGA found no magnetic order in half, and typically differed by a factor of two in the rest."}, "notes": ["The remaining notes are on the crystal's structure and ground state.", "r²SCAN puts the magnetic metals Cr, Fe and Co too low in energy beside many of their compounds, so one that has been made can seem unstable, most of all where that element is among its competing phases.", "r²SCAN can give a metal moments that are too large, or that the real one lacks, and can choose the wrong order."], "structure": {"cell": {"a": 5.692, "b": 11.311, "c": 4.253}, "sites": [["Sr", "4g", 0.1884, 0.3623, 0], ["Co", "2b", 0, 0, 0.5], ["B", "4h", 0.0283, 0.1858, 0.5], ["B", "4h", 0.1302, 0.5416, 0.5], ["B", "4h", 0.1659, 0.697, 0.5], ["B", "8i", 0.1951, 0.1116, 0.2045]], "relaxed_in": "r²SCAN", "starting_structure": "a calculated one from the Alexandria database"}, "values": {"log_moment_slope_with_log_volume": 1.41, "hydrostatic_bulk_modulus_GPa": 160}, "ground_state": {"method": "r²SCAN", "program": "dft", "energy_above_hull_meV_per_atom": 64, "magnetic_order": "antiferromagnetic"}, "notes_on_the_results": {"notes": ["With 2% less and more volume (steps of 0.02 in ln V), and the shape and atoms relaxed, in the same magnetic order, the pressure changes by +3.32 and −3.07 GPa, which is a bulk modulus of 160 GPa. Each 1% of volume changes a by 0.34%, b by 0.33% and c by 0.33%.", "The integral of the spin density's size, which is 0.10 μB per atom, changes by −2.87% when squeezed and by +2.79% when stretched, so d ln m/d ln V is 1.41."]}, "run_times": {"this_property": ["r²SCAN relaxation in a fixed cell, 6 runs (52 atoms, 144 k-points, spin-polarised): from 45 s (2 steps) to 4.0 min (4 steps) on 16 vCPUs, summing to 13 min."]}}